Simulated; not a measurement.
{"formula": "Li2PbTeO6", "space_group": "Pnn2", "property": "orbital make-up of the electronic states", "method": {"name": "r²SCAN, with Löwdin's projections of the states", "program": "our DFT code", "known_error": "In our tests on 61 crystals, our DFT code and VASP agreed within 0.05 eV on a centre and 1 point on a share nine times in ten, but another choice of orbitals often changes a share by 10 to 60% of itself, and typically moves a centre by 0.1 eV, or by 0.3 for an early metal's d and 0.7 for a metal's p."}, "notes": ["Our DFT code projects the states on free atoms' orbitals, made orthogonal by Löwdin's method, and our own script averages over energy, so counts and shares are approximate.", "A shell's centre is the mean energy of the middle 80% of its filled states, over all its element's atoms, and its marks are the means around their 10% and 90% points. Its count includes its share of the bonds, so a formally empty shell has one too.", "What a shell has below the lowest energy that is counted, as in the 2s bands of N, O and F, is left out, so its count can be short.", "Energies are from the valence-band top, and states are counted down to −12 eV, or −17 for Pb 6s and Te 5s. A shell may have gaps between its marks, so its centre is a mean and needn't be a level. Weight in a distant band can pull a mark far out, and the centre too.", "The shares of the highest filled and the lowest empty state are means over any states that are degenerate with them. Those within 0.3 eV can differ, since a flatter band nearby can outweigh that state.", "The rest of the states lies in shells that aren't named, such as most elements' outer s, or in no orbital, as between the atoms. Most metals' empty p shells aren't projected on, so their neighbours' counts and shares take in part of that weight.", "These states are calculated without spin–orbit coupling, which would split Pb 6p and Te 5p.", "The remaining notes are on the crystal's structure and ground state.", "The gap in r²SCAN is typically 20 to 30% too narrow, by our tests."], "values": {"filled_shells": {"Pb 6s": {"electrons_per_atom": 0.9, "centre_eV": -6.97, "lower_mark_eV": -9.1, "upper_mark_eV": -5.1}, "Pb 6p": {"electrons_per_atom": 0.9, "centre_eV": -3.52, "lower_mark_eV": -5.5, "upper_mark_eV": -1.8}, "Te 5s": {"electrons_per_atom": 0.7, "centre_eV": -9.23, "lower_mark_eV": -10.2, "upper_mark_eV": -7.9}, "Te 5p": {"electrons_per_atom": 1.2, "centre_eV": -4.94, "lower_mark_eV": -5.7, "upper_mark_eV": -3.7}, "O 2p": {"electrons_per_atom": 5.0, "centre_eV": -2.1, "lower_mark_eV": -5.5, "upper_mark_eV": -0.4}}, "shares_within_0.3_eV_of_the_valence_band_top_percent": {"O 2p": 98, "the rest": 2}, "shares_within_0.3_eV_of_the_conduction_band_bottom_percent": {"O 2p": 41, "Pb 6s": 22, "Te 5s": 7, "the rest": 30}, "shares_of_the_highest_filled_state_percent": {"O 2p": 99, "the rest": 1}, "shares_of_the_lowest_empty_state_percent": {"O 2p": 38, "Pb 6s": 21, "Te 5s": 7, "the rest": 34}}, "structure": {"cell": {"a": 4.988, "b": 5.292, "c": 8.76}, "sites": [["Li", "2a", 0, 0, 0], ["Li", "2b", 0, 0.5, 0.3741], ["Pb", "2a", 0, 0, 0.5888], ["Te", "2b", 0, 0.5, 0.7837], ["O", "4c", 0.2103, 0.3479, 0.6193], ["O", "4c", 0.2127, 0.8016, 0.7805], ["O", "4c", 0.2223, 0.3289, 0.9325]], "relaxed_in": "r²SCAN", "starting_structure": "a calculated one from the Open Quantum Materials Database"}, "ground_state": {"method": "r²SCAN", "program": "our DFT code", "energy_above_hull_meV_per_atom": 0, "magnetic_order": "none"}, "run_times": {"this_property": ["Our DFT code, r²SCAN single point with density of states (20 atoms, 75 k-points, 847-point k-mesh for the density of states): 50 s on 16 vCPUs (Intel Xeon)."]}}